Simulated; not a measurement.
{"formula": "RhCu5Zn6", "space_group": "Cmmm", "property": "orbital make-up of the electronic states", "method": {"name": "r²SCAN, with Löwdin's projections of the states", "program": "our DFT code", "known_error": "In our tests on 61 crystals, our DFT code and VASP agreed within 0.05 eV on a centre and 1 point on a share nine times in ten, but another choice of orbitals often changes a share by 10 to 60% of itself, and typically moves a centre by 0.1 eV, or by 0.3 for an early metal's d and 0.7 for a metal's p."}, "notes": ["Our DFT code projects the states on free atoms' orbitals, made orthogonal by Löwdin's method, and our own script averages over energy, so counts and shares are approximate.", "A shell's centre is the mean energy of the middle 80% of its filled states, over all its element's atoms, and its marks are the means around their 10% and 90% points. Its count includes its share of the bonds, so a formally empty shell has one too.", "In our tests against measurement (in arXiv:1505.05245 and arXiv:2007.11150), r²SCAN put the d states of Zn and Cd 1.6 to 3.2 eV too high.", "Energies are from the Fermi level, and states are counted down to −12 eV, or −17 for Zn 3d. A shell may have gaps between its marks, so its centre is a mean and needn't be a level. Weight in a distant band can pull a mark far out, and the centre too.", "Densities of states are of both spins, and are converged to about 5%, except beside narrow peaks and in dips. Those at the Fermi level are averaged over about 0.1 eV, so beside a steep edge they take in its tail."], "caution": "Some of these results are doubtful; see the notes after them.", "structure": {"cell": {"a": 3.773, "b": 11.481, "c": 7.007}, "sites": [["Rh", "2a", 0, 0, 0], ["Cu", "2d", 0, 0, 0.5], ["Cu", "4i", 0, 0.329, 0], ["Cu", "4j", 0, 0.3302, 0.5], ["Zn", "4l", 0, 0.5, 0.2532], ["Zn", "8n", 0, 0.166, 0.2515]], "relaxed_in": "r²SCAN", "starting_structure": "a calculated one from the Alexandria database"}, "values": {"filled_shells": {"Rh 4d": {"electrons_per_atom": 8.8, "centre_eV": -2.44, "lower_mark_eV": -5.1, "upper_mark_eV": -0.9}, "Cu 3d": {"electrons_per_atom": 9.8, "centre_eV": -3.37, "lower_mark_eV": -4.5, "upper_mark_eV": -2.4}, "Zn 3d": {"electrons_per_atom": 10.0, "centre_eV": -7.7, "lower_mark_eV": -8.2, "upper_mark_eV": -7.0}}, "states_at_the_fermi_level_per_eV_per_atom": 0.31, "mean_states_per_eV_per_atom_in_ranges_from_the_fermi_level": {"−1.5 to 0 eV": 0.35, "−0.3 to 0 eV": 0.34, "0 to 0.3 eV": 0.29, "0 to 1.5 eV": 0.25}, "shares_at_the_fermi_level_percent": {"Rh 4d": 18, "Cu 3d": 12, "Zn 3d": 1, "the rest": 68}, "states_at_the_fermi_level_per_eV_per_atom_of_its_element": {"Rh 4d": 0.68, "Cu 3d": 0.093, "Zn 3d": 0.008}}, "ground_state": {"method": "r²SCAN", "program": "our DFT code", "energy_above_hull_meV_per_atom": 28, "magnetic_order": "none"}, "notes_on_the_results": {"notes": ["Within 1.5 eV of the Fermi level the density of states, per eV and atom and averaged over about 0.1 eV, is highest (0.43) at −1.20 eV. Within 1.5 eV of the Fermi level it is lowest (0.22) at the upper end of that range.", "The rest of the states lies in shells that aren't named, such as most elements' outer s, or in no orbital, as between the atoms. At the Fermi level it is so large that the named shells are a poor description. Most metals' empty p shells aren't projected on, so their neighbours' counts and shares take in part of that weight."]}, "run_times": {"this_property": ["Our DFT code, r²SCAN single point with density of states (12 atoms, 500 k-points, 3,240-point k-mesh for the density of states): 81 s on 16 vCPUs (Intel Xeon)."]}}